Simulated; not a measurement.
{"formula": "GdGaF6", "space_group": "R-3", "property": "Bader charges", "method": {"name": "r²SCAN, with Bader's analysis of the density", "program": "our DFT code", "known_error": "In our tests on over 100 crystals, our DFT code's and VASP's mean charges of an element differed by 0.01 e in the median, and by about 0.3 e at most, in perchlorates, where our DFT code's match a calculation with all the electrons."}, "notes": ["A Bader charge is not an oxidation state: in a salt it's usually smaller, and in an alloy it also counts how the atoms share the space.", "Our own script averages the atoms' charges, and gives any maximum of the density on a bond between two like atoms of a non-metal or metalloid to those atoms.", "The remaining notes are on the crystal's structure and ground state.", "The gap of a halide in r²SCAN is typically 25 to 35% too narrow, by our tests.", "r²SCAN can choose the wrong magnetic order, or give one to a crystal that really has none."], "caution": "The crystal's structure or ground state is in some doubt; see the notes after the results.", "values": {"mean_charges_e": {"Gd": 2.4, "Ga": 2.23, "F": -0.77}, "mean_basin_volumes_Å3": {"Gd": 15.0, "Ga": 6.4, "F": 16.2}}, "structure": {"cell": {"a": 5.411, "c": 14.338}, "sites": [["Gd", "3a", 0, 0, 0], ["Ga", "3b", 0, 0, 0.5], ["F", "18f", 0.0315, 0.4042, 0.2432]], "relaxed_in": "r²SCAN", "starting_structure": "a calculated one, made by putting other elements into a structure from the Materials Project or the Crystallography Open Database and relaxing it with the learned potential PET-OMat"}, "ground_state": {"method": "r²SCAN", "program": "our DFT code", "energy_above_hull_meV_per_atom": 56, "magnetic_order": "ferromagnetic", "kind_of_order_is_decided_in_this_method": false}, "notes_on_the_results": {"notes": ["The basins leave out 2% of the cell, where the density is under 0.001 electrons per bohr³.", "The remaining notes are on the crystal's structure and ground state.", "The magnetic order is undecided, since the lowest states are too close to rank with confidence.", "The gap depends on the order: in r²SCAN and on the same k-points, another state, with opposed spins and no net moment, has a gap that is 0.06 eV wider."]}, "run_times": {"this_property": ["Our DFT code, r²SCAN single point with Bader charges (8 atoms, 392 k-points, spin-polarised): 84 s on 4 vCPUs (Intel Xeon)."]}}